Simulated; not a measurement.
{"material": "PtZn on 4H-SiC(000-1)", "family": "contacts to silicon carbide", "design": {"semiconductor": "4H-SiC", "face": "(000-1)", "contact": "PtZn"}, "name": "PtZn on 4H-SiC(000-1)", "semiconductor": "4H-SiC", "semiconductor_face": "(000-1)", "contact": "PtZn", "contact_structure": "relaxed from COD 1522602", "contact_space_group": "P4/mmm", "spin": "none, so any magnetic order is left out", "terminating_element": null, "segregated_element": null, "method": "Periodic cells of alternating semiconductor and contact, each with two interfaces and its own orientation of the contact, which takes the strain. The learned potential PET-MAD chose each cell's endings and arrangement. Our DFT code then relaxed all but the semiconductor's middle in r²SCAN (PAW, 480 eV). A barrier joins r²SCAN's Fermi level to the bulk's HSE06 band edges through the electrostatic potential in that middle, with spin–orbit coupling in the valence edge. It is the named face's, and the interface energy is the mean of that face's and the opposite one's. The interface energy is against the bulk semiconductor and the strained contact, whose strain energy is the learned potential's, at the chemical potentials given, which are in the middle of any range that is left free, and against the pure element for any added atoms. That with no reservoir has each cell at the potentials that favour it least, of those that the two crystals allow. A relaxation has settled once its forces are under 0.12 eV/Å and the next step promises under 0.03 eV, or once they are under 0.35 eV/Å and two steps have gained under 0.03 eV.", "check_against_measurements": {"summary": "This method failed its comparison with measurements on such contacts. Against 8 published barriers of cleanly laid or reacted contacts on bare 6H-SiC, it was 0.39 eV off (root mean square), and 0.18 eV too high on average. Seven more, on oxygen-covered 3C-SiC, were 0.71 eV too low. Over all 15, the difference between two contacts was 0.51 eV off, which is worse than the 0.41 eV of predicting none, and had the right sign in only 12 of 23 pairs that differ by 0.2 eV or more. Most compounds, and interface energies, are unchecked. The calculated gaps are 0.11 to 0.14 eV under the measured ones in Hara's thesis (Kyoto University). So these values are this method's, and aren't known to be a real contact's.", "properties": {}}, "notes": ["on this polar face the barrier is rough, as the potential's slope in the semiconductor's middle is followed in a straight line to the face", "every interface is clean and at 0 K; the search lets the outer 3 to 4 Å of each crystal mix, which for a reactive metal can take up most or all of the contact, as that may be only 11 Å thick", "the search is short and can miss the lowest arrangement, and the barriers have no image lowering or band bending", "the k-mesh is shifted to leave out the zone's centre, so states at a band's very edge aren't sampled; a negative barrier means that the Fermi level lies in the band, and its size is rough", "VASP supplied the band edges' small steps from the k-mesh to the true extrema, and the spin–orbit shift", "the search could add or remove outer atoms, so the element that meets the contact needn't be the one that usually ends this face"], "electron_barrier_eV": 1.2, "hole_barrier_eV": 1.94, "hse06_band_gap_eV": 3.14, "interface_energy_J_per_m2": 1.25, "interface_energy_with_no_reservoir_J_per_m2": 2.08, "values_are": "means over the cells", "cells_without_a_result": 0, "barrier_standard_error_eV": 0.14, "barrier_standard_error_is": "from the 0.27 eV by which such a contact's cells usually scatter", "chemical_potentials_against_the_elements_eV": {"Si": -0.36, "C": -0.36, "Pt": -0.63, "Zn": -0.63}, "cells": [{"contact_face": "(110)", "contact_strains_percent": [1.5, 0.8], "area_angstrom2": 57.4, "formula": "C63Pt28Si71Zn25", "electron_barrier_eV": 1.22, "hole_barrier_eV": 1.91, "interface_energy_J_per_m2": 1.38, "rough_electron_barrier_at_the_opposite_face_eV": 1.84, "k_mesh": [4, 4, 1], "largest_force_eV_per_angstrom": 0.051, "relaxation_settled": true, "thickest_mixed_layer_angstrom": 0.2, "contact_atoms": 53, "contact_atoms_over_3.6_angstrom_from_the_semiconductors": 33, "structure_from_the_learned_potential": {"lattice_angstrom": [[6.152, 5.327, 0.0], [-7.689, 2.664, 0.0], [-3.56, -0.383, 38.607]], "species": ["Zn", "Zn", "Pt", "Zn", "Zn", "Pt", "Pt", "Pt", "Pt", "Zn", "Zn", "Pt", "Pt", "Si", "Zn", "Pt", "Si", "Si", "Si", "Si", "Si", "Si", "Si", "C", "C", "C", "C", "C", "C", "C", "Si", "Si", "Si", "Si", "Si", "Si", "Si", "C", "C", "C", "C", "C", "C", "C", "Si", "Si", "Si", "Si", "Si", "Si", "Si", "C", "C", "C", "C", "C", "C", "C", "Si", "Si", "Si", "Si", "Si", "Si", "Si", "C", "C", "C", "C", "C", "C", "C", "Si", "Si", "Si", "Si", "Si", "Si", "Si", "C", "C", "C", "C", "C", "C", "C", "Si", "Si", "Si", "Si", "Si", "Si", "Si", "C", "C", "C", "C", "C", "C", "C", "Si", "Si", "Si", "Si", "Si", "Si", "Si", "C", "C", "C", "C", "C", "C", "C", "Si", "Si", "Si", "Si", "Si", "Si", "Si", "C", "C", "C", "C", "C", "C", "C", "Si", "Si", "Si", "Si", "Si", "Si", "Si", "C", "C", "C", "C", "C", "C", "C", "Si", "Si", "Si", "Si", "Si", "Si", "Si", "Pt", "Pt", "Pt", "Pt", "Zn", "Zn", "Pt", "Zn", "Zn", "Pt", "Pt", "Pt", "Zn", "Zn", "Pt", "Zn", "Pt", "Zn", "Pt", "Zn", "Pt", "Zn", "Pt", "Zn", "Pt", "Zn", "Pt", "Zn", "Pt", "Zn", "Pt", "Zn", "Pt", "Zn", "Pt", "Zn", "Pt", "Zn"], "cartesian_positions_angstrom": [[-3.472, 1.314, -14.858], [-5.709, 3.986, -14.781], [2.372, 3.987, -14.842], [-0.289, 4.05, -14.757], [-2.636, 6.69, -14.713], [0.007, 6.681, -14.762], [-2.916, 3.964, -14.738], [-0.808, 1.462, -14.684], [-4.483, 2.665, -12.809], [1.179, 5.314, -12.82], [-4.16, 5.381, -12.817], [3.74, 5.466, -12.779], [0.949, 2.604, -12.773], [-1.935, 2.664, -12.759], [-7.268, 2.651, -12.759], [-1.461, 5.232, -12.55], [3.123, 5.327, -10.477], [1.506, 2.66, -10.464], [-4.604, 2.67, -10.459], [-0.098, 5.321, -10.42], [-2.979, 5.309, -10.421], [-1.542, 2.666, -10.384], [-0.004, 0.013, -10.321], [3.097, 3.534, -9.85], [1.525, 6.19, -9.848], [-0.015, 3.56, -9.756], [-6.139, 3.561, -9.761], [-3.072, 3.553, -9.752], [-1.538, 0.902, -9.731], [-1.543, 6.25, -9.664], [1.534, 6.208, -7.921], [3.084, 3.548, -7.921], [-0.001, 3.554, -7.871], [-3.075, 3.556, -7.871], [-6.145, 3.556, -7.874], [-1.541, 0.894, -7.853], [-1.539, 6.225, -7.812], [1.547, 4.438, -7.277], [-3.09, 1.775, -7.26], [-4.611, 4.45, -7.256], [0.015, 7.107, -7.246], [0.004, 1.778, -7.244], [4.6, 4.443, -7.239], [-1.538, 4.437, -7.234], [0.002, 1.778, -5.352], [1.542, 4.442, -5.368], [-4.613, 4.446, -5.358], [4.606, 4.442, -5.349], [-3.082, 1.777, -5.36], [-1.537, 4.438, -5.346], [0.009, 7.106, -5.352], [-6.149, 3.554, -4.72], [3.072, 3.554, -4.719], [-3.079, 3.552, -4.721], [-1.537, 6.219, -4.722], [-1.541, 0.892, -4.722], [0.005, 3.554, -4.721], [1.54, 6.212, -4.721], [-6.152, 3.552, -2.832], [3.076, 3.552, -2.832], [-3.076, 3.552, -2.832], [-1.538, 6.215, -2.832], [-1.538, 0.888, -2.832], [0.0, 3.552, -2.832], [1.538, 6.215, -2.832], [-4.614, 2.664, -2.209], [-3.076, 5.327, -2.209], [-1.538, 2.664, -2.209], [0.0, 5.327, -2.209], [0.0, 0.0, -2.209], [1.538, 2.664, -2.209], [3.076, 5.327, -2.209], [-4.614, 2.664, -0.315], [-3.076, 5.327, -0.315], [-1.538, 2.664, -0.315], [0.0, 5.327, -0.315], [0.0, 0.0, -0.315], [1.538, 2.664, -0.315], [3.076, 5.327, -0.315], [-6.152, 3.552, 0.315], [3.076, 3.552, 0.315], [-3.076, 3.552, 0.315], [-1.538, 6.215, 0.315], [-1.538, 0.888, 0.315], [0.0, 3.552, 0.315], [1.538, 6.215, 0.315], [-6.152, 3.552, 2.203], [3.076, 3.552, 2.203], [-3.076, 3.552, 2.203], [-1.538, 6.215, 2.203], [-1.538, 0.888, 2.203], [0.0, 3.552, 2.203], [1.538, 6.215, 2.203], [0.0, 1.776, 2.826], [1.538, 4.44, 2.826], [-4.614, 4.44, 2.826], [4.614, 4.44, 2.826], [-3.076, 1.776, 2.826], [-1.538, 4.44, 2.826], [0.0, 7.103, 2.826], [0.003, 1.776, 4.722], [1.535, 4.441, 4.72], [-4.613, 4.436, 4.721], [4.615, 4.441, 4.718], [-3.073, 1.774, 4.72], [-1.542, 4.438, 4.722], [0.0, 7.103, 4.716], [-6.15, 3.545, 5.358], [3.076, 3.552, 5.342], [-3.078, 3.544, 5.363], [-1.536, 6.217, 5.351], [-1.533, 0.889, 5.358], [-0.005, 3.552, 5.357], [1.537, 6.22, 5.352], [3.078, 3.548, 7.218], [-1.532, 6.218, 7.233], [1.536, 6.225, 7.236], [-0.006, 3.548, 7.243], [-1.533, 0.89, 7.244], [-6.154, 3.537, 7.245], [-3.078, 3.54, 7.254], [1.538, 2.65, 7.834], [-3.066, 5.324, 7.838], [3.072, 5.332, 7.84], [0.007, 5.332, 7.866], [6.148, 5.322, 7.9], [-1.541, 2.656, 7.904], [-4.622, 2.662, 7.917], [1.547, 2.651, 9.703], [3.074, 5.328, 9.709], [-3.058, 5.326, 9.71], [0.015, 5.337, 9.753], [-1.546, 7.975, 9.808], [-1.544, 2.656, 9.817], [-4.624, 2.67, 9.841], [3.094, 3.54, 10.275], [0.018, 3.564, 10.342], [-1.523, 6.189, 10.403], [-3.088, 3.579, 10.415], [-1.561, 0.86, 10.437], [1.554, 6.206, 10.447], [-6.184, 3.568, 10.456], [2.935, 3.756, 12.13], [0.525, 3.533, 12.132], [-2.969, 3.927, 12.278], [-1.625, 5.836, 12.278], [4.306, 5.834, 12.292], [1.802, 5.954, 12.338], [1.251, 1.196, 12.346], [-2.916, 2.087, 13.685], [-1.734, 7.683, 13.7], [-4.685, 4.704, 13.716], [0.127, 5.153, 13.771], [-0.344, 2.342, 14.045], [-5.398, 2.29, 14.171], [-3.481, 6.261, 15.764], [1.558, 3.642, 15.686], [-1.64, 0.876, 15.807], [1.077, 1.084, 15.891], [-1.241, 3.707, 15.894], [1.911, 6.179, 15.913], [-0.884, 6.319, 15.907], [-3.82, 3.604, 15.906], [5.715, 5.005, 17.846], [-5.423, 2.294, 17.823], [2.637, 2.308, 17.826], [-2.383, 5.001, 17.866], [-2.725, 2.27, 17.853], [-0.07, 2.346, 17.844], [0.331, 4.961, 17.853], [3.06, 4.905, 17.84], [4.185, 3.643, 19.856], [-0.813, 6.296, 19.837], [1.108, 0.974, 19.827], [-3.896, 3.634, 19.832], [1.881, 6.283, 19.827], [-1.589, 0.974, 19.861], [-1.21, 3.632, 19.854], [1.493, 3.63, 19.84], [2.635, 2.311, 21.848], [-2.369, 4.96, 21.819], [5.72, 4.979, 21.848], [-5.423, 2.301, 21.796], [0.363, 4.962, 21.844], [3.005, 4.98, 21.869], [-2.757, 2.279, 21.853], [-0.023, 2.284, 21.842]]}, "structure_relaxed_in_r2scan": {"lattice_angstrom": [[6.152, 5.327, 0.0], [-7.689, 2.664, 0.0], [-3.544, -0.381, 38.563]], "species": ["Zn", "Zn", "Pt", "Zn", "Zn", "Pt", "Pt", "Pt", "Pt", "Zn", "Zn", "Pt", "Pt", "Si", "Zn", "Pt", "Si", "Si", "Si", "Si", "Si", "Si", "Si", "C", "C", "C", "C", "C", "C", "C", "Si", "Si", "Si", "Si", "Si", "Si", "Si", "C", "C", "C", "C", "C", "C", "C", "Si", "Si", "Si", "Si", "Si", "Si", "Si", "C", "C", "C", "C", "C", "C", "C", "Si", "Si", "Si", "Si", "Si", "Si", "Si", "C", "C", "C", "C", "C", "C", "C", "Si", "Si", "Si", "Si", "Si", "Si", "Si", "C", "C", "C", "C", "C", "C", "C", "Si", "Si", "Si", "Si", "Si", "Si", "Si", "C", "C", "C", "C", "C", "C", "C", "Si", "Si", "Si", "Si", "Si", "Si", "Si", "C", "C", "C", "C", "C", "C", "C", "Si", "Si", "Si", "Si", "Si", "Si", "Si", "C", "C", "C", "C", "C", "C", "C", "Si", "Si", "Si", "Si", "Si", "Si", "Si", "C", "C", "C", "C", "C", "C", "C", "Si", "Si", "Si", "Si", "Si", "Si", "Si", "Pt", "Pt", "Pt", "Pt", "Zn", "Zn", "Pt", "Zn", "Zn", "Pt", "Pt", "Pt", "Zn", "Zn", "Pt", "Zn", "Pt", "Zn", "Pt", "Zn", "Pt", "Zn", "Pt", "Zn", "Pt", "Zn", "Pt", "Zn", "Pt", "Zn", "Pt", "Zn", "Pt", "Zn", "Pt", "Zn", "Pt", "Zn"], "cartesian_positions_angstrom": [[-3.467, 1.318, -14.854], [-5.729, 3.983, -14.781], [2.363, 3.978, -14.788], [-0.304, 4.05, -14.752], [-2.643, 6.684, -14.696], [-0.007, 6.672, -14.742], [-2.931, 3.99, -14.726], [-0.804, 1.455, -14.673], [-4.506, 2.673, -12.818], [1.166, 5.323, -12.789], [-4.161, 5.372, -12.775], [3.754, 5.466, -12.772], [0.925, 2.587, -12.759], [-1.945, 2.654, -12.774], [-7.292, 2.643, -12.749], [-1.468, 5.211, -12.568], [3.118, 5.32, -10.478], [1.51, 2.663, -10.46], [-4.607, 2.674, -10.463], [-0.104, 5.321, -10.414], [-2.968, 5.306, -10.41], [-1.534, 2.666, -10.376], [-0.006, 0.013, -10.318], [3.099, 3.532, -9.85], [1.526, 6.194, -9.854], [-0.009, 3.563, -9.749], [-6.135, 3.561, -9.76], [-3.07, 3.547, -9.756], [-1.538, 0.905, -9.736], [-1.54, 6.257, -9.66], [1.535, 6.207, -7.92], [3.088, 3.546, -7.916], [0.001, 3.555, -7.871], [-3.073, 3.554, -7.874], [-6.141, 3.557, -7.872], [-1.537, 0.898, -7.856], [-1.537, 6.23, -7.813], [1.549, 4.438, -7.271], [-3.086, 1.775, -7.257], [-4.606, 4.448, -7.251], [0.018, 7.107, -7.24], [0.007, 1.779, -7.239], [4.603, 4.447, -7.235], [-1.536, 4.44, -7.231], [0.003, 1.777, -5.351], [1.544, 4.441, -5.366], [-4.611, 4.445, -5.356], [4.607, 4.443, -5.348], [-3.081, 1.776, -5.359], [-1.538, 4.437, -5.346], [0.01, 7.105, -5.351], [-6.148, 3.553, -4.718], [3.075, 3.553, -4.716], [-3.078, 3.551, -4.718], [-1.537, 6.218, -4.72], [-1.539, 0.892, -4.718], [0.004, 3.554, -4.72], [1.54, 6.212, -4.718], [-6.152, 3.552, -2.832], [3.076, 3.552, -2.832], [-3.076, 3.552, -2.832], [-1.538, 6.215, -2.832], [-1.538, 0.888, -2.832], [0.0, 3.552, -2.832], [1.538, 6.215, -2.832], [-4.614, 2.664, -2.209], [-3.076, 5.327, -2.209], [-1.538, 2.664, -2.209], [0.0, 5.327, -2.209], [0.0, 0.0, -2.209], [1.538, 2.664, -2.209], [3.076, 5.327, -2.209], [-4.614, 2.664, -0.315], [-3.076, 5.327, -0.315], [-1.538, 2.664, -0.315], [0.0, 5.327, -0.315], [0.0, 0.0, -0.315], [1.538, 2.664, -0.315], [3.076, 5.327, -0.315], [-6.152, 3.552, 0.315], [3.076, 3.552, 0.315], [-3.076, 3.552, 0.315], [-1.538, 6.215, 0.315], [-1.538, 0.888, 0.315], [0.0, 3.552, 0.315], [1.538, 6.215, 0.315], [-6.152, 3.552, 2.203], [3.076, 3.552, 2.203], [-3.076, 3.552, 2.203], [-1.538, 6.215, 2.203], [-1.538, 0.888, 2.203], [0.0, 3.552, 2.203], [1.538, 6.215, 2.203], [0.0, 1.776, 2.826], [1.538, 4.44, 2.826], [-4.614, 4.44, 2.826], [4.614, 4.44, 2.826], [-3.076, 1.776, 2.826], [-1.538, 4.44, 2.826], [0.0, 7.103, 2.826], [0.002, 1.774, 4.721], [1.535, 4.44, 4.72], [-4.614, 4.434, 4.721], [4.615, 4.441, 4.718], [-3.075, 1.774, 4.72], [-1.541, 4.438, 4.723], [-0.0, 7.102, 4.714], [-6.152, 3.543, 5.357], [3.076, 3.55, 5.343], [-3.078, 3.544, 5.364], [-1.536, 6.218, 5.353], [-1.534, 0.889, 5.358], [-0.005, 3.55, 5.358], [1.536, 6.219, 5.352], [3.079, 3.547, 7.221], [-1.532, 6.218, 7.239], [1.535, 6.225, 7.237], [-0.007, 3.549, 7.246], [-1.532, 0.891, 7.247], [-6.153, 3.536, 7.246], [-3.079, 3.54, 7.258], [1.539, 2.65, 7.831], [-3.067, 5.324, 7.839], [3.072, 5.331, 7.836], [0.009, 5.332, 7.866], [6.148, 5.324, 7.896], [-1.541, 2.658, 7.904], [-4.622, 2.66, 7.917], [1.549, 2.652, 9.699], [3.076, 5.325, 9.705], [-3.055, 5.328, 9.715], [0.015, 5.338, 9.756], [-1.541, 7.978, 9.81], [-1.548, 2.659, 9.822], [-4.621, 2.668, 9.849], [3.093, 3.543, 10.281], [0.024, 3.563, 10.345], [-1.518, 6.195, 10.402], [-3.089, 3.583, 10.42], [-1.562, 0.859, 10.434], [1.559, 6.201, 10.445], [-6.18, 3.574, 10.456], [2.95, 3.741, 12.144], [0.519, 3.539, 12.14], [-2.969, 3.936, 12.282], [-1.619, 5.842, 12.271], [4.313, 5.872, 12.291], [1.813, 5.939, 12.331], [1.256, 1.202, 12.341], [-2.922, 2.096, 13.694], [-1.73, 7.697, 13.684], [-4.689, 4.705, 13.731], [0.127, 5.174, 13.768], [-0.362, 2.359, 14.045], [-5.402, 2.295, 14.192], [-3.453, 6.228, 15.755], [1.579, 3.655, 15.628], [-1.654, 0.854, 15.793], [1.064, 1.114, 15.867], [-1.247, 3.725, 15.892], [1.896, 6.183, 15.903], [-0.88, 6.33, 15.911], [-3.805, 3.587, 15.908], [5.71, 5.021, 17.836], [-5.433, 2.297, 17.814], [2.631, 2.31, 17.811], [-2.383, 5.004, 17.874], [-2.727, 2.253, 17.852], [-0.07, 2.356, 17.837], [0.333, 4.96, 17.852], [3.052, 4.9, 17.82], [4.174, 3.655, 19.841], [-0.811, 6.295, 19.82], [1.104, 0.971, 19.821], [-3.902, 3.639, 19.809], [1.88, 6.284, 19.829], [-1.586, 0.974, 19.852], [-1.21, 3.628, 19.842], [1.491, 3.629, 19.815], [2.635, 2.322, 21.808], [-2.367, 4.962, 21.805], [5.722, 4.973, 21.824], [-5.418, 2.308, 21.779], [0.357, 4.95, 21.814], [3.0, 4.989, 21.855], [-2.756, 2.298, 21.823], [-0.029, 2.283, 21.82]]}}, {"contact_face": "(110)", "contact_strains_percent": [6.5, -3.9], "area_angstrom2": 57.4, "formula": "C56Pt28Si64Zn24", "electron_barrier_eV": 1.11, "hole_barrier_eV": 2.02, "interface_energy_J_per_m2": 1.49, "rough_electron_barrier_at_the_opposite_face_eV": 1.72, "k_mesh": [6, 4, 1], "largest_force_eV_per_angstrom": 0.069, "relaxation_settled": true, "thickest_mixed_layer_angstrom": 0.2, "contact_atoms": 52, "contact_atoms_over_3.6_angstrom_from_the_semiconductors": 33, "structure_from_the_learned_potential": {"lattice_angstrom": [[4.614, 2.664, 0.0], [-7.689, 7.991, 0.0], [-3.937, 1.766, 36.133]], "species": ["Zn", "Zn", "Zn", "Pt", "Pt", "Zn", "Pt", "Zn", "Zn", "Pt", "Si", "Pt", "Pt", "Pt", "Pt", "Si", "Si", "Si", "Si", "Si", "Si", "Si", "C", "C", "C", "C", "C", "C", "C", "Si", "Si", "Si", "Si", "Si", "Si", "Si", "C", "C", "C", "C", "C", "C", "C", "Si", "Si", "Si", "Si", "Si", "Si", "Si", "C", "C", "C", "C", "C", "C", "C", "Si", "Si", "Si", "Si", "Si", "Si", "Si", "C", "C", "C", "C", "C", "C", "C", "Si", "Si", "Si", "Si", "Si", "Si", "Si", "C", "C", "C", "C", "C", "C", "C", "Si", "Si", "Si", "Si", "Si", "Si", "Si", "C", "C", "C", "C", "C", "C", "C", "Si", "Si", "Si", "Si", "Si", "Si", "Si", "C", "C", "C", "C", "C", "C", "C", "Si", "Si", "Si", "Si", "Si", "Si", "Si", "C", "C", "C", "C", "C", "C", "C", "Si", "Si", "Si", "Si", "Si", "Si", "Si", "Pt", "Pt", "Pt", "Pt", "Pt", "Zn", "Pt", "Zn", "Zn", "Zn", "Zn", "Pt", "Zn", "Pt", "Pt", "Zn", "Pt", "Zn", "Pt", "Zn", "Pt", "Zn", "Pt", "Zn", "Pt", "Zn", "Pt", "Zn", "Pt", "Zn", "Pt", "Zn", "Pt", "Zn", "Pt", "Zn", "Pt", "Zn"], "cartesian_positions_angstrom": [[-0.729, 2.327, -14.717], [-2.554, 7.747, -14.74], [-5.408, 9.186, -14.728], [-1.571, 5.239, -14.77], [-3.037, 10.389, -14.709], [0.658, 6.7, -14.599], [1.28, 3.986, -14.479], [-5.88, 7.003, -12.982], [3.001, 3.176, -12.745], [-1.95, 3.202, -12.719], [-0.192, 4.846, -12.74], [-3.403, 5.726, -12.676], [-3.977, 8.59, -12.648], [-1.211, 7.188, -12.649], [0.829, 1.542, -12.545], [-1.574, 2.703, -10.455], [0.057, 0.077, -10.455], [1.472, 2.586, -10.43], [-3.112, 5.355, -10.404], [-1.488, 7.966, -10.409], [-4.561, 8.023, -10.398], [-0.011, 5.305, -10.388], [3.049, 3.55, -9.868], [-3.016, 8.922, -9.799], [-3.111, 3.567, -9.775], [-4.617, 6.25, -9.742], [-0.016, 3.526, -9.76], [-1.545, 6.195, -9.744], [-6.108, 8.861, -9.696], [3.069, 3.55, -7.92], [-3.056, 8.898, -7.88], [-3.085, 3.557, -7.877], [-0.007, 3.545, -7.878], [-4.614, 6.227, -7.858], [-1.54, 6.214, -7.859], [-6.141, 8.873, -7.837], [1.536, 4.437, -7.272], [-4.602, 9.778, -7.262], [-0.009, 1.768, -7.264], [-3.074, 7.118, -7.255], [-0.002, 7.109, -7.247], [-1.544, 4.436, -7.25], [-6.146, 7.104, -7.227], [-0.005, 1.775, -5.36], [-6.15, 7.104, -5.341], [-4.609, 9.775, -5.358], [0.001, 7.106, -5.352], [-3.075, 7.11, -5.354], [1.539, 4.438, -5.364], [-1.54, 4.439, -5.354], [1.539, 0.893, -4.725], [-4.61, 6.217, -4.718], [-3.077, 8.883, -4.718], [-3.077, 3.549, -4.723], [-1.539, 6.217, -4.722], [3.075, 3.554, -4.722], [0.0, 3.551, -4.726], [1.538, 0.888, -2.832], [-4.614, 6.215, -2.832], [-3.076, 8.879, -2.832], [-3.076, 3.552, -2.832], [-1.538, 6.215, -2.832], [3.076, 3.552, -2.832], [0.0, 3.552, -2.832], [-4.614, 7.991, -2.209], [-3.076, 5.327, -2.209], [-1.538, 7.991, -2.209], [-1.538, 2.664, -2.209], [0.0, 5.327, -2.209], [0.0, 0.0, -2.209], [1.538, 2.664, -2.209], [-4.614, 7.991, -0.315], [-3.076, 5.327, -0.315], [-1.538, 7.991, -0.315], [-1.538, 2.664, -0.315], [0.0, 5.327, -0.315], [0.0, 0.0, -0.315], [1.538, 2.664, -0.315], [1.538, 0.888, 0.315], [-4.614, 6.215, 0.315], [-3.076, 8.879, 0.315], [-3.076, 3.552, 0.315], [-1.538, 6.215, 0.315], [3.076, 3.552, 0.315], [0.0, 3.552, 0.315], [1.538, 0.888, 2.203], [-4.614, 6.215, 2.203], [-3.076, 8.879, 2.203], [-3.076, 3.552, 2.203], [-1.538, 6.215, 2.203], [3.076, 3.552, 2.203], [0.0, 3.552, 2.203], [0.0, 1.776, 2.826], [-6.152, 7.103, 2.826], [-4.614, 9.767, 2.826], [0.0, 7.103, 2.826], [-3.076, 7.103, 2.826], [1.538, 4.44, 2.826], [-1.538, 4.44, 2.826], [-0.005, 1.776, 4.717], [-6.152, 7.097, 4.718], [-4.61, 9.777, 4.726], [0.002, 7.101, 4.714], [-3.082, 7.102, 4.716], [1.54, 4.44, 4.724], [-1.534, 4.433, 4.709], [1.538, 0.888, 5.33], [-4.617, 6.207, 5.367], [-3.077, 8.877, 5.37], [-3.068, 3.553, 5.352], [-1.543, 6.21, 5.325], [3.074, 3.564, 5.396], [0.003, 3.544, 5.358], [-6.155, 8.878, 7.194], [-1.544, 6.198, 7.189], [-3.07, 3.556, 7.235], [0.006, 3.559, 7.242], [-4.625, 6.19, 7.258], [-3.076, 8.866, 7.262], [3.079, 3.584, 7.307], [0.01, 5.337, 7.801], [-4.631, 7.976, 7.838], [1.542, 2.662, 7.878], [0.005, 0.001, 7.866], [-1.551, 7.946, 7.876], [-3.079, 5.317, 7.883], [-1.534, 2.715, 7.949], [-0.27, 5.411, 9.657], [1.549, 2.209, 9.702], [-4.848, 8.043, 9.69], [-7.383, 8.15, 9.718], [-1.471, 7.516, 9.731], [-2.834, 5.303, 9.767], [-1.427, 3.243, 9.811], [-4.305, 9.841, 11.131], [-3.32, 7.071, 11.142], [-6.134, 6.678, 11.144], [-3.381, 3.548, 11.262], [-0.172, 2.039, 11.333], [1.932, 3.826, 11.601], [-2.736, 5.501, 13.369], [-0.452, 6.815, 13.202], [-2.906, 8.591, 13.277], [-4.997, 6.978, 13.402], [-1.789, 3.01, 13.389], [0.414, 4.352, 13.465], [1.478, 1.709, 13.424], [3.784, 3.066, 13.542], [-3.404, 3.624, 15.423], [-1.114, 4.961, 15.421], [-0.174, 2.345, 15.422], [2.107, 3.675, 15.416], [-1.668, 7.628, 15.35], [-3.932, 6.239, 15.544], [-4.617, 8.853, 15.298], [-6.946, 7.642, 15.397], [0.533, 4.336, 17.424], [-1.744, 2.935, 17.374], [3.745, 2.955, 17.386], [1.449, 1.644, 17.331], [-2.454, 5.58, 17.531], [-0.214, 6.964, 17.498], [-5.556, 6.932, 17.439], [-3.216, 8.26, 17.439], [-0.132, 2.31, 19.36], [2.248, 3.56, 19.434], [-4.818, 8.946, 19.403], [-7.203, 7.654, 19.493], [-3.174, 3.558, 19.439], [-0.944, 4.976, 19.55], [-1.745, 7.643, 19.53], [-4.004, 6.243, 19.455]]}, "structure_relaxed_in_r2scan": {"lattice_angstrom": [[4.614, 2.664, 0.0], [-7.689, 7.991, 0.0], [-3.928, 1.75, 36.148]], "species": ["Zn", "Zn", "Zn", "Pt", "Pt", "Zn", "Pt", "Zn", "Zn", "Pt", "Si", "Pt", "Pt", "Pt", "Pt", "Si", "Si", "Si", "Si", "Si", "Si", "Si", "C", "C", "C", "C", "C", "C", "C", "Si", "Si", "Si", "Si", "Si", "Si", "Si", "C", "C", "C", "C", "C", "C", "C", "Si", "Si", "Si", "Si", "Si", "Si", "Si", "C", "C", "C", "C", "C", "C", "C", "Si", "Si", "Si", "Si", "Si", "Si", "Si", "C", "C", "C", "C", "C", "C", "C", "Si", "Si", "Si", "Si", "Si", "Si", "Si", "C", "C", "C", "C", "C", "C", "C", "Si", "Si", "Si", "Si", "Si", "Si", "Si", "C", "C", "C", "C", "C", "C", "C", "Si", "Si", "Si", "Si", "Si", "Si", "Si", "C", "C", "C", "C", "C", "C", "C", "Si", "Si", "Si", "Si", "Si", "Si", "Si", "C", "C", "C", "C", "C", "C", "C", "Si", "Si", "Si", "Si", "Si", "Si", "Si", "Pt", "Pt", "Pt", "Pt", "Pt", "Zn", "Pt", "Zn", "Zn", "Zn", "Zn", "Pt", "Zn", "Pt", "Pt", "Zn", "Pt", "Zn", "Pt", "Zn", "Pt", "Zn", "Pt", "Zn", "Pt", "Zn", "Pt", "Zn", "Pt", "Zn", "Pt", "Zn", "Pt", "Zn", "Pt", "Zn", "Pt", "Zn"], "cartesian_positions_angstrom": [[-0.764, 2.341, -14.722], [-2.569, 7.772, -14.786], [-5.439, 9.192, -14.744], [-1.56, 5.265, -14.775], [-3.078, 10.4, -14.764], [0.669, 6.696, -14.632], [1.249, 4.013, -14.458], [-5.987, 7.071, -12.954], [2.986, 3.164, -12.75], [-1.934, 3.25, -12.714], [-0.201, 4.921, -12.721], [-3.384, 5.688, -12.657], [-3.99, 8.552, -12.689], [-1.236, 7.253, -12.692], [0.793, 1.546, -12.541], [-1.569, 2.696, -10.456], [0.065, 0.09, -10.444], [1.483, 2.573, -10.42], [-3.104, 5.327, -10.385], [-1.489, 7.962, -10.429], [-4.556, 8.02, -10.411], [-0.001, 5.279, -10.374], [3.054, 3.55, -9.848], [-3.01, 8.919, -9.806], [-3.108, 3.552, -9.756], [-4.611, 6.239, -9.751], [-0.009, 3.514, -9.744], [-1.543, 6.182, -9.757], [-6.091, 8.852, -9.682], [3.072, 3.546, -7.914], [-3.05, 8.896, -7.889], [-3.086, 3.548, -7.872], [-0.002, 3.535, -7.873], [-4.613, 6.224, -7.866], [-1.539, 6.206, -7.868], [-6.13, 8.866, -7.836], [1.539, 4.432, -7.256], [-4.595, 9.773, -7.249], [-0.0, 1.761, -7.25], [-3.07, 7.113, -7.254], [-0.004, 7.106, -7.243], [-1.541, 4.43, -7.242], [-6.141, 7.098, -7.217], [-0.003, 1.77, -5.357], [-6.148, 7.1, -5.341], [-4.605, 9.772, -5.355], [0.0, 7.103, -5.352], [-3.073, 7.108, -5.356], [1.541, 4.435, -5.36], [-1.538, 4.436, -5.354], [1.542, 0.89, -4.719], [-4.608, 6.215, -4.715], [-3.074, 8.879, -4.713], [-3.076, 3.548, -4.719], [-1.538, 6.214, -4.719], [3.076, 3.552, -4.716], [0.001, 3.549, -4.721], [1.538, 0.888, -2.832], [-4.614, 6.215, -2.832], [-3.076, 8.879, -2.832], [-3.076, 3.552, -2.832], [-1.538, 6.215, -2.832], [3.076, 3.552, -2.832], [0.0, 3.552, -2.832], [-4.614, 7.991, -2.209], [-3.076, 5.327, -2.209], [-1.538, 7.991, -2.209], [-1.538, 2.664, -2.209], [0.0, 5.327, -2.209], [0.0, 0.0, -2.209], [1.538, 2.664, -2.209], [-4.614, 7.991, -0.315], [-3.076, 5.327, -0.315], [-1.538, 7.991, -0.315], [-1.538, 2.664, -0.315], [0.0, 5.327, -0.315], [0.0, 0.0, -0.315], [1.538, 2.664, -0.315], [1.538, 0.888, 0.315], [-4.614, 6.215, 0.315], [-3.076, 8.879, 0.315], [-3.076, 3.552, 0.315], [-1.538, 6.215, 0.315], [3.076, 3.552, 0.315], [0.0, 3.552, 0.315], [1.538, 0.888, 2.203], [-4.614, 6.215, 2.203], [-3.076, 8.879, 2.203], [-3.076, 3.552, 2.203], [-1.538, 6.215, 2.203], [3.076, 3.552, 2.203], [0.0, 3.552, 2.203], [0.0, 1.776, 2.826], [-6.152, 7.103, 2.826], [-4.614, 9.767, 2.826], [0.0, 7.103, 2.826], [-3.076, 7.103, 2.826], [1.538, 4.44, 2.826], [-1.538, 4.44, 2.826], [-0.004, 1.773, 4.72], [-6.152, 7.094, 4.722], [-4.609, 9.774, 4.732], [0.003, 7.098, 4.716], [-3.085, 7.101, 4.72], [1.543, 4.436, 4.726], [-1.534, 4.43, 4.709], [1.538, 0.885, 5.331], [-4.618, 6.202, 5.367], [-3.075, 8.874, 5.371], [-3.067, 3.55, 5.346], [-1.545, 6.207, 5.318], [3.077, 3.561, 5.393], [0.005, 3.542, 5.351], [-6.156, 8.871, 7.199], [-1.536, 6.197, 7.181], [-3.066, 3.553, 7.232], [0.011, 3.556, 7.239], [-4.621, 6.187, 7.267], [-3.08, 8.86, 7.274], [3.08, 3.576, 7.314], [0.016, 5.335, 7.792], [-4.632, 7.972, 7.845], [1.538, 2.655, 7.874], [0.004, -0.003, 7.874], [-1.547, 7.938, 7.878], [-3.069, 5.312, 7.867], [-1.53, 2.714, 7.939], [-0.271, 5.406, 9.652], [1.558, 2.194, 9.696], [-4.875, 8.048, 9.7], [-7.368, 8.128, 9.73], [-1.506, 7.489, 9.735], [-2.821, 5.313, 9.75], [-1.422, 3.222, 9.804], [-4.305, 9.837, 11.134], [-3.368, 7.048, 11.155], [-6.124, 6.628, 11.152], [-3.366, 3.548, 11.231], [-0.16, 2.022, 11.309], [1.903, 3.807, 11.603], [-2.712, 5.509, 13.372], [-0.478, 6.89, 13.116], [-2.906, 8.602, 13.269], [-4.985, 7.008, 13.411], [-1.774, 3.026, 13.35], [0.414, 4.421, 13.47], [1.473, 1.745, 13.437], [3.797, 3.085, 13.531], [-3.432, 3.651, 15.423], [-1.131, 4.977, 15.418], [-0.187, 2.392, 15.421], [2.114, 3.696, 15.406], [-1.646, 7.645, 15.36], [-3.917, 6.258, 15.544], [-4.588, 8.862, 15.307], [-6.933, 7.668, 15.394], [0.519, 4.343, 17.411], [-1.771, 2.944, 17.372], [3.749, 2.961, 17.372], [1.449, 1.653, 17.304], [-2.455, 5.588, 17.539], [-0.217, 6.981, 17.501], [-5.55, 6.955, 17.449], [-3.205, 8.269, 17.441], [-0.136, 2.314, 19.333], [2.239, 3.582, 19.408], [-4.817, 8.988, 19.387], [-7.182, 7.657, 19.49], [-3.203, 3.56, 19.445], [-0.974, 4.982, 19.554], [-1.754, 7.653, 19.523], [-4.004, 6.238, 19.465]]}}, {"contact_face": "(101)", "contact_strains_percent": [2.6, -6.7], "area_angstrom2": 24.6, "formula": "C27Pt12Si31Zn9", "electron_barrier_eV": 1.21, "hole_barrier_eV": 1.93, "interface_energy_J_per_m2": 0.95, "rough_electron_barrier_at_the_opposite_face_eV": 1.76, "k_mesh": [6, 6, 1], "largest_force_eV_per_angstrom": 0.111, "relaxation_settled": true, "thickest_mixed_layer_angstrom": 0.0, "contact_atoms": 21, "contact_atoms_over_3.6_angstrom_from_the_semiconductors": 12, "structure_from_the_learned_potential": {"lattice_angstrom": [[4.614, 2.664, 0.0], [-4.614, 2.664, 0.0], [-0.628, 0.897, 37.72]], "species": ["Zn", "Zn", "Pt", "Pt", "Si", "Pt", "Pt", "Zn", "Si", "Si", "Si", "C", "C", "C", "Si", "Si", "Si", "C", "C", "C", "Si", "Si", "Si", "C", "C", "C", "Si", "Si", "Si", "C", "C", "C", "Si", "Si", "Si", "C", "C", "C", "Si", "Si", "Si", "C", "C", "C", "Si", "Si", "Si", "C", "C", "C", "Si", "Si", "Si", "C", "C", "C", "Si", "Si", "Si", "C", "C", "C", "Si", "Si", "Si", "Pt", "Pt", "Pt", "Pt", "Zn", "Zn", "Zn", "Zn", "Pt", "Pt", "Zn", "Zn", "Pt", "Pt"], "cartesian_positions_angstrom": [[3.157, 3.035, -15.16], [0.903, 4.371, -15.129], [0.905, 1.681, -15.113], [-1.382, 3.035, -14.918], [-0.564, 2.022, -12.849], [-0.455, 4.962, -12.759], [1.552, 3.098, -12.728], [-2.722, 3.236, -12.739], [-0.04, 5.304, -10.418], [1.543, 2.718, -10.41], [-1.495, 2.645, -10.408], [-3.08, 3.556, -9.843], [-1.532, 0.894, -9.734], [-0.002, 3.554, -9.731], [-3.075, 3.554, -7.903], [3.078, 3.558, -7.857], [-0.002, 3.555, -7.856], [-1.546, 4.44, -7.253], [-3.076, 1.787, -7.253], [0.008, 1.775, -7.252], [0.005, 1.774, -5.354], [1.538, 4.446, -5.354], [-1.542, 4.439, -5.355], [1.538, 0.889, -4.717], [-1.538, 0.889, -4.724], [-0.0, 3.552, -4.725], [1.538, 0.888, -2.832], [-1.538, 0.888, -2.832], [0.0, 3.552, -2.832], [-1.538, 2.664, -2.209], [0.0, 0.0, -2.209], [1.538, 2.664, -2.209], [-1.538, 2.664, -0.315], [0.0, 0.0, -0.315], [1.538, 2.664, -0.315], [1.538, 0.888, 0.315], [-1.538, 0.888, 0.315], [0.0, 3.552, 0.315], [1.538, 0.888, 2.203], [-1.538, 0.888, 2.203], [0.0, 3.552, 2.203], [0.0, 1.776, 2.826], [1.538, 4.44, 2.826], [-1.538, 4.44, 2.826], [-0.0, 1.776, 4.718], [1.536, 4.44, 4.718], [-1.538, 4.44, 4.718], [1.54, 0.889, 5.354], [-1.541, 0.889, 5.354], [-0.001, 3.549, 5.356], [-0.002, 3.546, 7.237], [-1.544, 0.889, 7.235], [1.54, 0.888, 7.236], [4.611, 2.663, 7.844], [1.537, 2.661, 7.883], [-1.54, 2.661, 7.884], [0.001, 5.322, 9.713], [1.538, 2.658, 9.78], [-1.536, 2.661, 9.78], [-3.085, 3.539, 10.387], [0.003, 3.56, 10.39], [3.083, 3.542, 10.395], [-1.221, 0.701, 12.244], [0.009, 3.888, 12.249], [-3.372, 3.372, 12.246], [-2.752, 1.59, 13.723], [-0.013, 2.119, 13.73], [2.765, 1.609, 13.723], [-0.945, 0.58, 15.894], [1.389, 1.868, 15.921], [-0.856, 3.258, 15.917], [-4.256, 2.682, 18.074], [-2.025, 1.393, 18.089], [-1.948, 4.083, 18.1], [0.308, 2.667, 18.121], [-0.613, 3.719, 20.395], [1.677, 2.397, 20.381], [-2.905, 2.44, 20.335], [-0.65, 1.011, 20.372]]}, "structure_relaxed_in_r2scan": {"lattice_angstrom": [[4.614, 2.664, 0.0], [-4.614, 2.664, 0.0], [-0.694, 0.871, 37.72]], "species": ["Zn", "Zn", "Pt", "Pt", "Si", "Pt", "Pt", "Zn", "Si", "Si", "Si", "C", "C", "C", "Si", "Si", "Si", "C", "C", "C", "Si", "Si", "Si", "C", "C", "C", "Si", "Si", "Si", "C", "C", "C", "Si", "Si", "Si", "C", "C", "C", "Si", "Si", "Si", "C", "C", "C", "Si", "Si", "Si", "C", "C", "C", "Si", "Si", "Si", "C", "C", "C", "Si", "Si", "Si", "C", "C", "C", "Si", "Si", "Si", "Pt", "Pt", "Pt", "Pt", "Zn", "Zn", "Zn", "Zn", "Pt", "Pt", "Zn", "Zn", "Pt", "Pt"], "cartesian_positions_angstrom": [[3.158, 3.023, -15.169], [0.923, 4.35, -15.138], [0.915, 1.644, -15.136], [-1.355, 3.006, -14.863], [-0.634, 2.065, -12.747], [-0.467, 5.011, -12.756], [1.505, 3.085, -12.753], [-2.763, 3.256, -12.749], [-0.036, 5.294, -10.423], [1.549, 2.716, -10.431], [-1.491, 2.636, -10.388], [-3.078, 3.552, -9.843], [-1.53, 0.882, -9.728], [0.006, 3.549, -9.726], [-3.076, 3.551, -7.907], [3.078, 3.552, -7.862], [-0.0, 3.551, -7.861], [-1.545, 4.436, -7.246], [-3.075, 1.783, -7.246], [0.007, 1.772, -7.244], [0.005, 1.774, -5.355], [1.539, 4.444, -5.355], [-1.542, 4.438, -5.355], [1.538, 0.888, -4.713], [-1.537, 0.888, -4.72], [0.0, 3.552, -4.72], [1.538, 0.888, -2.832], [-1.538, 0.888, -2.832], [0.0, 3.552, -2.832], [-1.538, 2.664, -2.209], [0.0, 0.0, -2.209], [1.538, 2.664, -2.209], [-1.538, 2.664, -0.315], [0.0, 0.0, -0.315], [1.538, 2.664, -0.315], [1.538, 0.888, 0.315], [-1.538, 0.888, 0.315], [0.0, 3.552, 0.315], [1.538, 0.888, 2.203], [-1.538, 0.888, 2.203], [0.0, 3.552, 2.203], [0.0, 1.776, 2.826], [1.538, 4.44, 2.826], [-1.538, 4.44, 2.826], [-0.0, 1.774, 4.72], [1.537, 4.438, 4.72], [-1.538, 4.438, 4.72], [1.54, 0.887, 5.353], [-1.54, 0.888, 5.353], [-0.0, 3.547, 5.353], [-0.0, 3.543, 7.241], [-1.543, 0.888, 7.241], [1.542, 0.888, 7.24], [4.613, 2.661, 7.84], [1.538, 2.66, 7.879], [-1.538, 2.661, 7.879], [0.002, 5.32, 9.714], [1.538, 2.656, 9.786], [-1.538, 2.659, 9.786], [-3.086, 3.538, 10.392], [0.002, 3.558, 10.387], [3.085, 3.541, 10.39], [-1.218, 0.692, 12.239], [0.009, 3.889, 12.248], [-3.371, 3.362, 12.256], [-2.742, 1.568, 13.706], [-0.007, 2.115, 13.739], [2.775, 1.59, 13.731], [-0.957, 0.576, 15.862], [1.386, 1.869, 15.94], [-0.843, 3.259, 15.936], [-4.226, 2.76, 18.03], [-1.983, 1.46, 18.04], [-1.905, 4.156, 18.117], [0.359, 2.754, 18.154], [-0.639, 3.69, 20.409], [1.657, 2.354, 20.406], [-2.932, 2.418, 20.293], [-0.684, 0.982, 20.352]]}}, {"contact_face": "(100)", "contact_strains_percent": [3.4, -6.7], "area_angstrom2": 57.4, "formula": "C56Pt30Si62Zn24", "electron_barrier_eV": 1.25, "hole_barrier_eV": 1.89, "interface_energy_J_per_m2": 1.18, "rough_electron_barrier_at_the_opposite_face_eV": 2.08, "k_mesh": [6, 4, 1], "largest_force_eV_per_angstrom": 0.086, "relaxation_settled": true, "thickest_mixed_layer_angstrom": 0.0, "contact_atoms": 54, "contact_atoms_over_3.6_angstrom_from_the_semiconductors": 36, "structure_from_the_learned_potential": {"lattice_angstrom": [[4.614, 2.664, 0.0], [-7.689, 7.991, 0.0], [-1.54, -1.086, 35.513]], "species": ["Pt", "Pt", "Pt", "Pt", "Pt", "Pt", "Zn", "Zn", "Zn", "Zn", "Zn", "Zn", "Pt", "Pt", "Pt", "Pt", "Pt", "Pt", "Si", "Si", "Si", "Si", "Si", "Si", "Si", "C", "C", "C", "C", "C", "C", "C", "Si", "Si", "Si", "Si", "Si", "Si", "Si", "C", "C", "C", "C", "C", "C", "C", "Si", "Si", "Si", "Si", "Si", "Si", "Si", "C", "C", "C", "C", "C", "C", "C", "Si", "Si", "Si", "Si", "Si", "Si", "Si", "C", "C", "C", "C", "C", "C", "C", "Si", "Si", "Si", "Si", "Si", "Si", "Si", "C", "C", "C", "C", "C", "C", "C", "Si", "Si", "Si", "Si", "Si", "Si", "Si", "C", "C", "C", "C", "C", "C", "C", "Si", "Si", "Si", "Si", "Si", "Si", "Si", "C", "C", "C", "C", "C", "C", "C", "Si", "Si", "Si", "Si", "Si", "Si", "Si", "C", "C", "C", "C", "C", "C", "C", "Si", "Si", "Si", "Si", "Si", "Si", "Pt", "Pt", "Pt", "Pt", "Pt", "Pt", "Zn", "Zn", "Zn", "Zn", "Zn", "Zn", "Pt", "Pt", "Pt", "Pt", "Pt", "Pt", "Zn", "Zn", "Zn", "Zn", "Zn", "Zn", "Pt", "Pt", "Pt", "Pt", "Pt", "Pt", "Zn", "Zn", "Zn", "Zn", "Zn", "Zn"], "cartesian_positions_angstrom": [[-4.374, 7.699, -15.576], [1.502, 2.847, -15.558], [-0.298, 5.967, -15.55], [-2.581, 4.593, -15.543], [-2.083, 9.057, -15.55], [-0.801, 1.506, -15.482], [-4.111, 9.946, -14.059], [-6.453, 8.596, -14.054], [-2.337, 6.866, -14.019], [-4.681, 5.519, -14.015], [1.798, 5.042, -13.991], [-0.548, 3.679, -13.982], [-4.42, 7.78, -12.728], [1.542, 2.791, -12.716], [-0.248, 5.866, -12.71], [-2.656, 4.709, -12.688], [-2.072, 9.04, -12.557], [-0.767, 1.46, -12.471], [-0.01, 5.37, -10.444], [-3.035, 5.288, -10.446], [-0.004, 0.043, -10.443], [-4.6, 7.983, -10.423], [-1.567, 8.074, -10.425], [1.544, 2.674, -10.405], [-1.481, 2.592, -10.41], [-1.55, 6.267, -9.791], [-4.587, 6.195, -9.79], [-0.004, 3.577, -9.785], [-3.038, 3.511, -9.782], [-6.149, 8.877, -9.779], [-3.104, 8.918, -9.735], [3.07, 3.525, -9.687], [-1.543, 6.234, -7.897], [-4.605, 6.211, -7.896], [-0.003, 3.563, -7.889], [-3.066, 3.541, -7.889], [-6.153, 8.878, -7.884], [-3.085, 8.894, -7.861], [3.075, 3.544, -7.833], [0.006, 7.101, -7.265], [-1.54, 4.451, -7.264], [-6.146, 7.103, -7.256], [-3.078, 7.111, -7.254], [0.003, 1.783, -7.248], [1.533, 4.44, -7.24], [-4.623, 9.762, -7.225], [0.002, 1.781, -5.355], [-6.148, 7.104, -5.359], [-4.617, 9.765, -5.344], [0.002, 7.104, -5.366], [-3.075, 7.105, -5.36], [1.535, 4.443, -5.352], [-1.538, 4.445, -5.365], [1.535, 0.886, -4.715], [-4.612, 6.214, -4.722], [-3.074, 8.88, -4.719], [-3.075, 3.556, -4.722], [-1.536, 6.218, -4.724], [3.076, 3.554, -4.718], [-0.003, 3.556, -4.719], [1.538, 0.888, -2.832], [-4.614, 6.215, -2.832], [-3.076, 8.879, -2.832], [-3.076, 3.552, -2.832], [-1.538, 6.215, -2.832], [3.076, 3.552, -2.832], [0.0, 3.552, -2.832], [-4.614, 7.991, -2.209], [-3.076, 5.327, -2.209], [-1.538, 7.991, -2.209], [-1.538, 2.664, -2.209], [0.0, 5.327, -2.209], [0.0, 0.0, -2.209], [1.538, 2.664, -2.209], [-4.614, 7.991, -0.315], [-3.076, 5.327, -0.315], [-1.538, 7.991, -0.315], [-1.538, 2.664, -0.315], [0.0, 5.327, -0.315], [0.0, 0.0, -0.315], [1.538, 2.664, -0.315], [1.538, 0.888, 0.315], [-4.614, 6.215, 0.315], [-3.076, 8.879, 0.315], [-3.076, 3.552, 0.315], [-1.538, 6.215, 0.315], [3.076, 3.552, 0.315], [0.0, 3.552, 0.315], [1.538, 0.888, 2.203], [-4.614, 6.215, 2.203], [-3.076, 8.879, 2.203], [-3.076, 3.552, 2.203], [-1.538, 6.215, 2.203], [3.076, 3.552, 2.203], [0.0, 3.552, 2.203], [0.0, 1.776, 2.826], [-6.152, 7.103, 2.826], [-4.614, 9.767, 2.826], [0.0, 7.103, 2.826], [-3.076, 7.103, 2.826], [1.538, 4.44, 2.826], [-1.538, 4.44, 2.826], [0.001, 1.776, 4.695], [-6.152, 7.098, 4.721], [-4.609, 9.762, 4.714], [-0.006, 7.105, 4.736], [-3.077, 7.096, 4.736], [1.536, 4.445, 4.714], [-1.542, 4.442, 4.721], [1.532, 0.886, 5.322], [-4.62, 6.216, 5.392], [-3.067, 8.868, 5.373], [-3.08, 3.563, 5.373], [-1.54, 6.209, 5.392], [3.083, 3.555, 5.314], [-0.004, 3.547, 5.323], [1.516, 0.902, 7.195], [0.003, 3.522, 7.197], [3.065, 3.542, 7.183], [-3.082, 3.556, 7.269], [-3.074, 8.868, 7.269], [-4.627, 6.234, 7.298], [-1.525, 6.192, 7.298], [1.541, 2.663, 7.759], [-0.002, 0.004, 7.836], [-1.533, 2.655, 7.838], [-4.654, 8.03, 7.862], [0.016, 5.27, 7.862], [-3.089, 5.35, 7.952], [-1.524, 7.964, 7.952], [-4.893, 8.544, 9.655], [0.337, 4.81, 9.659], [4.332, 2.571, 9.688], [-1.752, 2.462, 9.691], [-3.111, 5.527, 9.848], [-1.385, 7.859, 9.851], [1.905, 2.876, 9.876], [-6.209, 7.194, 11.067], [-1.492, 4.342, 11.07], [0.27, 6.628, 11.123], [-3.358, 7.572, 11.124], [-0.236, 1.633, 11.301], [0.367, 3.819, 12.758], [-5.727, 9.049, 12.763], [-3.47, 10.228, 12.826], [-2.094, 2.523, 12.827], [-1.553, 7.069, 12.882], [-3.879, 5.775, 12.884], [0.513, 6.121, 14.079], [-3.664, 8.03, 14.097], [-5.967, 6.706, 14.13], [-1.786, 4.791, 14.127], [-0.04, 1.742, 14.272], [2.274, 3.079, 14.319], [-3.875, 5.74, 15.577], [-5.662, 8.845, 15.69], [0.22, 3.982, 15.68], [-1.575, 7.08, 15.577], [-3.362, 10.168, 15.702], [-2.096, 2.649, 15.692], [-3.605, 7.932, 17.051], [2.272, 3.088, 17.176], [0.46, 6.218, 17.033], [-5.909, 6.599, 17.032], [-0.034, 1.755, 17.093], [-1.844, 4.885, 17.035], [-3.872, 5.734, 18.536], [-5.668, 8.838, 18.543], [0.207, 3.991, 18.552], [-1.563, 7.069, 18.537], [-3.352, 10.174, 18.546], [-2.092, 2.664, 18.555]]}, "structure_relaxed_in_r2scan": {"lattice_angstrom": [[4.614, 2.664, 0.0], [-7.689, 7.991, 0.0], [-1.532, -1.063, 35.545]], "species": ["Pt", "Pt", "Pt", "Pt", "Pt", "Pt", "Zn", "Zn", "Zn", "Zn", "Zn", "Zn", "Pt", "Pt", "Pt", "Pt", "Pt", "Pt", "Si", "Si", "Si", "Si", "Si", "Si", "Si", "C", "C", "C", "C", "C", "C", "C", "Si", "Si", "Si", "Si", "Si", "Si", "Si", "C", "C", "C", "C", "C", "C", "C", "Si", "Si", "Si", "Si", "Si", "Si", "Si", "C", "C", "C", "C", "C", "C", "C", "Si", "Si", "Si", "Si", "Si", "Si", "Si", "C", "C", "C", "C", "C", "C", "C", "Si", "Si", "Si", "Si", "Si", "Si", "Si", "C", "C", "C", "C", "C", "C", "C", "Si", "Si", "Si", "Si", "Si", "Si", "Si", "C", "C", "C", "C", "C", "C", "C", "Si", "Si", "Si", "Si", "Si", "Si", "Si", "C", "C", "C", "C", "C", "C", "C", "Si", "Si", "Si", "Si", "Si", "Si", "Si", "C", "C", "C", "C", "C", "C", "C", "Si", "Si", "Si", "Si", "Si", "Si", "Pt", "Pt", "Pt", "Pt", "Pt", "Pt", "Zn", "Zn", "Zn", "Zn", "Zn", "Zn", "Pt", "Pt", "Pt", "Pt", "Pt", "Pt", "Zn", "Zn", "Zn", "Zn", "Zn", "Zn", "Pt", "Pt", "Pt", "Pt", "Pt", "Pt", "Zn", "Zn", "Zn", "Zn", "Zn", "Zn"], "cartesian_positions_angstrom": [[-4.382, 7.676, -15.603], [1.493, 2.826, -15.576], [-0.304, 5.945, -15.58], [-2.57, 4.547, -15.561], [-2.103, 9.055, -15.582], [-0.813, 1.493, -15.503], [-4.097, 9.93, -14.063], [-6.448, 8.578, -14.06], [-2.332, 6.836, -14.075], [-4.67, 5.49, -14.071], [1.804, 5.03, -13.992], [-0.544, 3.664, -13.989], [-4.401, 7.748, -12.748], [1.561, 2.786, -12.729], [-0.245, 5.861, -12.713], [-2.656, 4.719, -12.676], [-2.018, 8.954, -12.579], [-0.736, 1.438, -12.438], [-0.018, 5.372, -10.431], [-3.039, 5.297, -10.424], [-0.028, 0.077, -10.401], [-4.608, 7.983, -10.427], [-1.562, 8.072, -10.415], [1.536, 2.68, -10.397], [-1.483, 2.593, -10.386], [-1.555, 6.272, -9.78], [-4.587, 6.2, -9.78], [-0.008, 3.583, -9.777], [-3.043, 3.513, -9.786], [-6.148, 8.884, -9.775], [-3.11, 8.933, -9.761], [3.051, 3.534, -9.664], [-1.543, 6.242, -7.887], [-4.603, 6.213, -7.888], [-0.005, 3.569, -7.879], [-3.064, 3.542, -7.882], [-6.151, 8.882, -7.878], [-3.089, 8.901, -7.869], [3.068, 3.548, -7.816], [0.009, 7.104, -7.257], [-1.542, 4.456, -7.256], [-6.149, 7.103, -7.254], [-3.078, 7.12, -7.25], [0.002, 1.787, -7.24], [1.531, 4.445, -7.226], [-4.621, 9.765, -7.218], [0.004, 1.782, -5.348], [-6.151, 7.106, -5.356], [-4.617, 9.765, -5.34], [0.001, 7.104, -5.358], [-3.078, 7.11, -5.356], [1.533, 4.444, -5.343], [-1.542, 4.445, -5.358], [1.537, 0.888, -4.712], [-4.614, 6.217, -4.722], [-3.075, 8.882, -4.716], [-3.078, 3.555, -4.717], [-1.54, 6.219, -4.723], [3.075, 3.555, -4.715], [-0.004, 3.557, -4.716], [1.538, 0.888, -2.832], [-4.614, 6.215, -2.832], [-3.076, 8.879, -2.832], [-3.076, 3.552, -2.832], [-1.538, 6.215, -2.832], [3.076, 3.552, -2.832], [0.0, 3.552, -2.832], [-4.614, 7.991, -2.209], [-3.076, 5.327, -2.209], [-1.538, 7.991, -2.209], [-1.538, 2.664, -2.209], [0.0, 5.327, -2.209], [0.0, 0.0, -2.209], [1.538, 2.664, -2.209], [-4.614, 7.991, -0.315], [-3.076, 5.327, -0.315], [-1.538, 7.991, -0.315], [-1.538, 2.664, -0.315], [0.0, 5.327, -0.315], [0.0, 0.0, -0.315], [1.538, 2.664, -0.315], [1.538, 0.888, 0.315], [-4.614, 6.215, 0.315], [-3.076, 8.879, 0.315], [-3.076, 3.552, 0.315], [-1.538, 6.215, 0.315], [3.076, 3.552, 0.315], [0.0, 3.552, 0.315], [1.538, 0.888, 2.203], [-4.614, 6.215, 2.203], [-3.076, 8.879, 2.203], [-3.076, 3.552, 2.203], [-1.538, 6.215, 2.203], [3.076, 3.552, 2.203], [0.0, 3.552, 2.203], [0.0, 1.776, 2.826], [-6.152, 7.103, 2.826], [-4.614, 9.767, 2.826], [0.0, 7.103, 2.826], [-3.076, 7.103, 2.826], [1.538, 4.44, 2.826], [-1.538, 4.44, 2.826], [-0.0, 1.775, 4.693], [-6.151, 7.097, 4.718], [-4.612, 9.761, 4.714], [-0.006, 7.105, 4.736], [-3.076, 7.097, 4.735], [1.536, 4.443, 4.714], [-1.543, 4.441, 4.719], [1.528, 0.883, 5.318], [-4.618, 6.216, 5.386], [-3.068, 8.871, 5.372], [-3.079, 3.561, 5.374], [-1.54, 6.209, 5.386], [3.083, 3.554, 5.316], [-0.007, 3.545, 5.317], [1.513, 0.898, 7.19], [-0.002, 3.522, 7.188], [3.064, 3.544, 7.187], [-3.079, 3.554, 7.27], [-3.071, 8.873, 7.267], [-4.623, 6.236, 7.29], [-1.523, 6.194, 7.291], [1.536, 2.661, 7.736], [-0.008, 0.006, 7.845], [-1.535, 2.651, 7.847], [-4.653, 8.034, 7.85], [0.017, 5.266, 7.854], [-3.086, 5.356, 7.948], [-1.516, 7.966, 7.947], [-4.897, 8.523, 9.648], [0.31, 4.799, 9.651], [4.325, 2.607, 9.706], [-1.724, 2.438, 9.709], [-3.11, 5.54, 9.85], [-1.353, 7.868, 9.847], [1.863, 2.854, 9.833], [-6.205, 7.193, 11.066], [-1.5, 4.347, 11.072], [0.294, 6.614, 11.115], [-3.331, 7.589, 11.105], [-0.252, 1.625, 11.354], [0.349, 3.851, 12.77], [-5.715, 9.033, 12.767], [-3.447, 10.206, 12.841], [-2.112, 2.552, 12.84], [-1.537, 7.073, 12.868], [-3.868, 5.776, 12.861], [0.506, 6.148, 14.104], [-3.645, 8.009, 14.097], [-5.949, 6.699, 14.129], [-1.788, 4.808, 14.131], [-0.034, 1.754, 14.268], [2.281, 3.086, 14.283], [-3.87, 5.744, 15.588], [-5.656, 8.852, 15.682], [0.228, 3.987, 15.683], [-1.574, 7.089, 15.59], [-3.359, 10.169, 15.69], [-2.092, 2.649, 15.693], [-3.599, 7.936, 17.058], [2.276, 3.082, 17.166], [0.462, 6.23, 17.048], [-5.908, 6.618, 17.041], [-0.03, 1.751, 17.088], [-1.832, 4.876, 17.048], [-3.87, 5.738, 18.543], [-5.674, 8.846, 18.549], [0.213, 3.984, 18.549], [-1.562, 7.072, 18.54], [-3.352, 10.182, 18.546], [-2.085, 2.655, 18.549]]}}], "notes_on_the_results": {"notes": ["the search could add or remove atoms at the chemical potentials given, as if from a reservoir, and the interface energy includes what that gained; had the two crystals been their only source, with pure elements left over, the same cells would give 2.08 J/m², or less if those elements reacted in turn"]}, "run_times": ["structure search with the learned potential PET-MAD, 5 runs (79 to 187 atoms): 503 to 1,388 s each on 16 vCPUs (AMD EPYC).", "r²SCAN relaxation in our DFT code, 4 runs (79 to 187 atoms): 74 to 301 s each on 16 vCPUs (AMD EPYC, Intel Xeon).", "r²SCAN single point in our DFT code (187 atoms): 999 s on 16 vCPUs (Intel Xeon).", "r²SCAN single point in our DFT code, 3 runs (79 to 172 atoms): 197 to 772 s each on 16 vCPUs (AMD EPYC)."]}